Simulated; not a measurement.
{"formula": "CaMn3O6", "space_group": "P2_1/c", "property": "magnetic ordering temperature, exchange couplings and magnons", "method": {"name": "r²SCAN+U (U = 1.7 eV on Mn) fit to collinear orders' energies, with a classical Monte Carlo", "program": "The DFT code and UppASD 6.0.2", "known_error": "On oxides and fluorides with a U it was mostly too low, and came within a quarter of the measured ordering temperature for 7 of 9 in our first test but only 1 of 11 in a second, where it gave 0.1 to 2 times the measured one, and it was far too high for a ferromagnetic iodide."}, "notes": ["These values belong to the calculated collinear order, which may well not be the real one, and another order would have others.", "The couplings are from the energies of collinear orders, with the relaxed crystal held. 41 runs were made, in cells of up to 160 atoms. The k-meshes have 12 to 24 points.", "The Curie–Weiss temperature is much rougher than an ordering temperature, and can have the wrong sign where couplings compete.", "A coupling's neighbours are the number of such pairs that an atom of its first site has, on average.", "With a U the couplings and magnons may still be too strong. Classical spins order too low, which can hide that in the temperature.", "An element's sites are numbered as they come in the structure.", "The remaining notes are on the crystal's structure and ground state.", "In our tests on oxides, the gap in r²SCAN with a U missed measured ones by 0.5 eV on average, and was about as often too wide as too narrow.", "r²SCAN+U can choose the wrong magnetic order, or give one to a crystal that really has none."], "caution": "Some of these results are doubtful; see the notes after them.", "structure": {"cell": {"a": 8.514, "b": 11.345, "c": 10.715, "beta": 122.59}, "sites": [["Ca", "4e", 0.0531, 0.1665, 0.2457], ["Ca", "4e", 0.4433, 0.1654, 0.2439], ["Mn", "4e", 0.0306, 0.0941, 0.9197], ["Mn", "4e", 0.0416, 0.6164, 0.9413], ["Mn", "4e", 0.294, 0.1057, 0.568], ["Mn", "4e", 0.3082, 0.5954, 0.5846], ["Mn", "4e", 0.3685, 0.6175, 0.9263], ["Mn", "4e", 0.3602, 0.0966, 0.9089], ["O", "4e", 0.0381, 0.0807, 0.4274], ["O", "4e", 0.1024, 0.645, 0.7873], ["O", "4e", 0.0994, 0.692, 0.5266], ["O", "4e", 0.1609, 0.0251, 0.1171], ["O", "4e", 0.1733, 0.5216, 0.3907], ["O", "4e", 0.2101, 0.1686, 0.6912], ["O", "4e", 0.2276, 0.196, 0.9682], ["O", "4e", 0.2992, 0.5827, 0.0645], ["O", "4e", 0.3701, 0.0913, 0.4249], ["O", "4e", 0.4316, 0.7012, 0.538], ["O", "4e", 0.4461, 0.649, 0.7903], ["O", "4e", 0.4991, 0.5101, 0.3695]], "relaxed_in": "r²SCAN+U (U = 1.7 eV on Mn)", "starting_structure": "a measured one from the Crystallography Open Database"}, "values": {"neel_temperature_K": null, "mean_field_temperature_K": null, "curie_weiss_temperature_K": -82, "model_keeps_the_order": null, "magnon_bandwidth_meV": null, "mean_spins_with_what_they_induce_μB": {"Mn1": 3.0, "Mn2": 4.0, "Mn3": 4.0, "Mn4": 3.0, "Mn5": 4.0, "Mn6": 4.0}, "chief_couplings": [{"pair": "Mn4–Mn6", "distance_Å": 2.79, "neighbours": 1, "spins": "opposed", "J_meV": -27.0}, {"pair": "Mn4–Mn6", "distance_Å": 3.06, "neighbours": 1, "spins": "parallel", "J_meV": 10.1}, {"pair": "Mn2–Mn3", "distance_Å": 2.81, "neighbours": 1, "spins": "opposed", "J_meV": -17.7}, {"pair": "Mn2–Mn3", "distance_Å": 3.11, "neighbours": 1, "spins": "opposed", "J_meV": -5.2}, {"pair": "Mn3–Mn5", "distance_Å": 2.84, "neighbours": 1, "spins": "opposed", "J_meV": -17.2}, {"pair": "Mn1–Mn4", "distance_Å": 2.86, "neighbours": 1, "spins": "parallel", "J_meV": 4.2}, {"pair": "Mn1–Mn4", "distance_Å": 2.97, "neighbours": 1, "spins": "parallel", "J_meV": 5.5}, {"pair": "Mn1–Mn6", "distance_Å": 2.87, "neighbours": 1, "spins": "parallel", "J_meV": -9.1}, {"pair": "Mn2–Mn5", "distance_Å": 2.87, "neighbours": 1, "spins": "opposed", "J_meV": -11.0}, {"pair": "Mn3–Mn6", "distance_Å": 3.38, "neighbours": 1, "spins": "parallel", "J_meV": -2.3}, {"pair": "Mn3–Mn6", "distance_Å": 3.96, "neighbours": 1, "spins": "parallel", "J_meV": 5.1}, {"pair": "Mn4–Mn5", "distance_Å": 3.42, "neighbours": 1, "spins": "parallel", "J_meV": 1.8}, {"pair": "Mn4–Mn5", "distance_Å": 3.83, "neighbours": 1, "spins": "parallel", "J_meV": 2.4}, {"pair": "Mn3–Mn4", "distance_Å": 3.43, "neighbours": 1, "spins": "opposed", "J_meV": 3.1}, {"pair": "Mn2–Mn6", "distance_Å": 3.47, "neighbours": 1, "spins": "opposed", "J_meV": -3.4}, {"pair": "Mn5–Mn6", "distance_Å": 3.82, "neighbours": 1, "spins": "opposed", "J_meV": 1.7}, {"pair": "Mn1–Mn3", "distance_Å": 3.91, "neighbours": 1, "spins": "parallel", "J_meV": 5.5}]}, "ground_state": {"method": "r²SCAN+U", "program": "dft", "energy_above_hull_meV_per_atom": 5, "magnetic_order": "antiferromagnetic"}, "notes_on_the_results": {"notes": ["They are fitted to E = −Σ J e·e over pairs of unit vectors, so a positive J favours parallel spins. There are 26 couplings, out to 4.0 Å, which take in those of longer bonds. Of the couplings, 9 are too small to tell from none, and taken as none. The fit misses the energies by 0.72 meV per spin, where those energies span 33 meV per spin. So large a misfit could hide weak couplings that matter, so the results are rough.", "All of one atom's couplings add up to: Mn1 +6.10, Mn2 +37.3, Mn3 +45.3, Mn4 +47.8, Mn5 +30.7, Mn6 +32.6 meV. In such a sum each counts as positive where it favours this order. In the model, parallel spins lie 26 meV per spin above this order, with the structure held.", "Cooled in UppASD, the model ends in a spiral or canted state, 0.25 meV per spin below this order. That gain is 1.5% of the cooled state's energy. In that state the Mn1–Mn6 pairs at 2.87 Å that are parallel in this order have a mean cosine of +0.02, and the Mn3–Mn4 pairs at 3.43 Å that are opposed in this order have a mean cosine of +0.60. The gain is under twice what the fit misses its own energies by, so it doesn't show which state is really lower.", "In a classical Monte Carlo (UppASD) the cooled state orders at 30 K, against 154 K in mean field. Since that state isn't the collinear order that was calculated, neither of its temperatures is given as a value. In one direction its order has next to no stiffness, since its layers or chains are hardly coupled or since couplings cancel, and a lone layer or chain of such spins never quite orders. So the Monte Carlo's figure is only an estimate: the temperature at which the order spreads across the finite sample that was simulated, or across one of its layers. Whether and where the real crystal orders would depend on its anisotropy and on quantum fluctuations, which are left out.", "With the same couplings, quantum spins that all had one S would have mean-field and Curie–Weiss temperatures (S + 1)/S times as large as these classical ones. But the model's moments differ in size, and if the real spins do too, no such factor holds."]}, "run_times": {"this_property": ["r²SCAN+U single point, 41 runs (spin-polarised): from 49 s to 2.9 min (both of those: 80 atoms, 24 k-points) on 16 vCPUs, summing to 64 min.", "UppASD, classical Heisenberg Monte Carlo temperature scan with the model's ground state (48 spins and 136 couplings per cell, supercells of some thousands of spins): 1.7 min on 16 vCPUs (AMD EPYC).", "Together these used 17 vCPU-hours."]}}